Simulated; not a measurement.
{"formula": "ScNbO4", "space_group": "Pnc2", "property": "point defect", "of": {"defect": "N on O's site", "site": ["O", "4c", 0.337, 0.7397, 0.5658]}, "method": {"name": "r²SCAN supercell at one k-point, searched from several starting structures in PBEsol, relaxed in VASP, given its energies by single points in our DFT code, corrected for its size, and set against HSE06's band edges", "program": "VASP 6.6.1 for the supercells' structures, with our DFT code for their energies, our DFT code for the band edges and the permittivity, and pydefect 0.10.1 for the correction", "known_error": "Twenty-four acceptors' levels were 0.26 eV from measured ones on average, and mostly too deep; formation energies were 0.5 eV off for Schottky and Frenkel pairs, nearly all in halides, and a like calculation of neutral oxygen vacancies was 0.8 eV off. All those tests but the oxygen vacancies' had VASP's energies for the supercells, and not our DFT code's. The cells weren't relaxed again in our DFT code, which would usually change the energies only slightly. A capture's relaxation and emission peak are more sensitive to that."}, "notes": ["No charge more positive than +3 was calculated, though it may reach one, so a level may be missing, and the formation energy too high. Only the nearest neighbours are listed, so longer bonds may be left out. In such a compound of Nb, HSE06's gap may be too wide as well as too narrow, and the levels' depths err with it. The edges' error also passes into the formation energies of charged states, and of those with a shallow or localised carrier.", "The remaining notes are on the crystal's structure and ground state.", "In a wide-gap oxide of Ti, V, Nb, Ta, Mo or W, the gap in r²SCAN is typically 0 to 15% below the measured edge of absorption, by our tests."], "structure": {"cell": {"a": 5.104, "b": 4.813, "c": 5.705}, "sites": [["Sc", "2a", 0, 0, 0], ["Nb", "2b", 0.5, 0, 0.3667], ["O", "4c", 0.189, 0.2115, 0.2853], ["O", "4c", 0.337, 0.7397, 0.5658]], "relaxed_in": "r²SCAN", "starting_structure": "a calculated one from the Alexandria database"}, "values": {"host_band_gap_eV": 4.92, "stable_charges": [3, -1], "further_charges_may_be_stable": true, "transition_levels": [{"charges": "+3/-1", "above_valence_band_eV": 1.88, "below_conduction_band_eV": 3.04}], "formation_energy_with_fermi_level_at_valence_band_top_eV": {"+3": null, "+2": null, "+1": null, "0": 2.8, "-1": 4.55}, "formation_energy_with_fermi_level_in_mid_gap_eV": 2.09, "growth_for_these_energies": {"favours_the_defect": "most", "chemical_potentials_from_elements_at_0_K_eV": {"N": -1.03, "O": -3.52}, "in_equilibrium_with": ["N₂ gas at 1000 K and 1 bar", "solid NbN from the Materials Project", "solid Sc₂O₃ from the Materials Project"]}, "capture_of_a_carrier": {"charge_before": 0, "captures": "electron", "zero_phonon_line_eV": 3.16, "relaxation_energy_eV": 1.06, "mean_phonon_energy_meV": 62, "huang_rhys_factor": null, "classical_barrier_to_nonradiative_capture_eV": null, "emission_peak_if_radiative_eV": 2.1, "emission_width_at_300_K_eV": 0.66}}, "ground_state": {"method": "r²SCAN", "program": "our DFT code", "energy_above_hull_meV_per_atom": 14, "magnetic_order": "none"}, "notes_on_the_results": {"notes": ["Charges from +3 to −1 were calculated, in a supercell of 96 atoms whose images lie 11.2 Å apart. There, at one mean-value k-point, away from Γ, VASP relaxed 20 defect structures with PBEsol, and then, with r²SCAN, the best at each charge that the defect held. A relaxation stops, often at its first step in the second functional, once it is predicted to gain under 4 meV more in the first or 8 meV in the second, and that gain is counted. One that runs out of steps may have up to 50 meV left. The size correction (after Kumagai and Oba) uses a static permittivity of 18 to 29 by axis. Of two sites it is on the one that is lowest at a charge of −1, by 0.49 eV in PBEsol. Its other charges were started only there, and on another site its levels may differ.", "Aligned by the mean electrostatic potential, HSE06's valence-band top lies 0.71 eV below r²SCAN's, and its conduction-band bottom 0.43 eV above r²SCAN's, whose gap is 3.78 eV with the supercell's settings. Unless it is said below, a deep level stays put while those edges move, so its depth changes by that edge's shift.", "The formation energies and levels are from single points in our DFT code with r²SCAN, at the same k-point, on the structures that VASP relaxed: the perfect cell's and the defect's at charges of +3, +2, +1, 0 and −1. The elements' energies are our DFT code's too, as the chemical potentials are. The structures, the spins, the orbitals that decide which states count and the relaxation that follows a capture are VASP's. So are r²SCAN's own gap and band edges above, and the energy by which the perfect crystal traps a carrier, which therefore compares only roughly with the energies here.", "The level (+3/−1) takes more than one electron at once, but a charge between may be stable, so a negative U isn't shown.", "At a charge of −1, it has 2 Nb at 1.87 to 2.06 Å and 1 Sc at 2.11 Å, where O had 2 Nb at 1.88 to 2.23 Å and 1 Sc at 2.11 Å. At a charge of +3, it has 2 O at 1.42 to 1.45 Å, where O had 2 Nb at 1.88 to 2.23 Å and 1 Sc at 2.11 Å (of which 1 Sc is now 2.68 Å away and 2 Nb are now 2.12 to 3.56 Å away), and lies 1.4 Å off the site.", "At a charge of +1 it or the atoms near it can rearrange, but the best such structure that was found didn't come out stable: it has 1 O at 1.48 Å, 1 Nb at 1.93 Å and 1 Sc at 2.20 Å, where O had 2 Nb at 1.88 to 2.23 Å and 1 Sc at 2.11 Å (of which 1 Nb is now 3.17 Å away), and lies 0.9 Å off the site.", "At a charge of 0 the defect can capture an electron from the conduction-band bottom, which frees 3.16 eV. The atoms then move, by 2.3 amu^½ Å in mass-weighted distance, and give 1.06 eV to phonons, so the emission peaks at 2.10 eV. Of that relaxation, 0.30 eV is the correction for the cell's size, mostly for the ions' polarisation beyond it. The motion and its forces are only those within the cell. By the forces that set off that motion, the phonons' mean energy is 62 meV. That makes the band 0.60 eV wide at half its height in the cold, and 0.66 eV at 300 K. The classical barrier to capture and the Huang–Rhys factor are too sensitive to the small forces that were left on the initial structure to be given. Any error in HSE06's gap passes into these energies. This capture is at the level (0/−1), 1.75 eV above the valence-band top and 3.16 eV below the conduction-band bottom. That isn't among the levels above, since the state at a charge of 0 misses being stable by 0.13 eV where it comes nearest. In that state, with one unpaired electron and 67% of the atoms' spin on one N, it has 2 Nb at 1.97 to 2.21 Å and 1 Sc at 2.17 Å, where O had 2 Nb at 1.88 to 2.23 Å and 1 Sc at 2.11 Å. Stiff modes rule the phonons' mean energy, so a Huang–Rhys factor made from it would be a lower bound. The electron is taken from its band's edge, though by this method it first traps itself in this crystal, by 0.51 eV, which would lower the zero-phonon line by as much. In our tests in GaN, this method's emission peaks were 0.15 to 0.9 eV too low.", "N₂ and O₂ are taken as no richer than at 1000 K and 1 bar, and all else is at 0 K. With the Fermi level near enough to the valence-band top, or less than 0.37 eV below the conduction-band bottom, its energy is below zero, so it would form until it had pushed the Fermi level back.", "With two or more holes, this defect may have a lower structure than the search found, since the atoms around it can then bond or move in more ways than were tried. So the values that this is likeliest to change aren't given, and the others are for the structures that were found.", "The remaining notes are on the crystal's structure and ground state.", "The crystal lies 14 meV per atom above another structure of this formula, one from the Materials Project in space group P2/c."]}, "run_times": {"this_property": ["Our DFT code, r²SCAN single point (12 atoms, 72 k-points): 8 s on 4 vCPUs (AMD EPYC).", "Our DFT code, HSE06 single point with band energies (12 atoms, 36 k-points, bands at 2 k-points): 35 s on 16 vCPUs (AMD EPYC).", "Our DFT code, r²SCAN single point with band energies (12 atoms, 128 k-points, bands at 4 k-points): 10 s on 4 vCPUs (AMD EPYC).", "Our DFT code, r²SCAN DFPT Γ-point phonons, permittivity and Born charges with their ground state (12 atoms, 72 k-points, further k-points of its own for the field's response): 21 s on 16 vCPUs (AMD EPYC).", "pydefect, finite-size charge corrections, 23 runs: 2 to 4 s each on 4 vCPUs, summing to 57 s.", "Our DFT code, r²SCAN single point, 6 runs (96 atoms, 1 k-point): from 27 s to 2.2 min (spin-polarised) on 4 vCPUs (Intel Xeon), summing to 6.7 min.", "Its runs, timed or not, include those on the perfect crystal, and any on an element, but not those behind its hull of competing phases."]}}